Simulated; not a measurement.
{"formula": "Ca3La2N4", "space_group": "C2/m", "property": "orbital make-up of the electronic states", "method": {"name": "r²SCAN, with Löwdin's projections of the states", "program": "our DFT code", "known_error": "In our tests on 61 crystals, our DFT code and VASP agreed within 0.05 eV on a centre and 1 point on a share nine times in ten, but another choice of orbitals often changes a share by 10 to 60% of itself, and typically moves a centre by 0.1 eV, or by 0.3 for an early metal's d and 0.7 for a metal's p."}, "notes": ["Our DFT code projects the states on free atoms' orbitals, made orthogonal by Löwdin's method, and our own script averages over energy, so counts and shares are approximate.", "A shell's centre is the mean energy of the middle 80% of its filled states, over all its element's atoms, and its marks are the means around their 10% and 90% points. Its count includes its share of the bonds, so a formally empty shell has one too.", "What a shell has below the lowest energy that is counted, as in the 2s bands of N, O and F, is left out, so its count can be short.", "Energies are from the valence-band top, and states are counted down to −12 eV. A shell may have gaps between its marks, so its centre is a mean and needn't be a level. Weight in a distant band can pull a mark far out, and the centre too.", "The shares of the highest filled and the lowest empty state are means over any states that are degenerate with them. Those within 0.3 eV can differ, since a flatter band nearby can outweigh that state.", "The empty d shell of Ca is projected on for the shares, and not for the counts.", "The d shells of Ca and La are wide enough to take in part of the neighbours' states, so their weight in the filled states can be too high.", "The f shell of La is empty in the free atom, so its count is mixed in from other states, and its weight in the filled states depends much on the projection.", "r²SCAN puts the empty f levels of La too low, so their share of the lowest empty states can be too high."], "caution": "Some of these results are doubtful; see the notes after them.", "values": {"filled_shells": {"La 5d": {"electrons_per_atom": 2.0, "centre_eV": -2.4, "lower_mark_eV": -9.8, "upper_mark_eV": -0.7}, "La 4f": {"electrons_per_atom": 0.2, "centre_eV": -1.27, "lower_mark_eV": -5.8, "upper_mark_eV": -0.4}, "N 2p": {"electrons_per_atom": 4.3, "centre_eV": -1.2, "lower_mark_eV": -2.4, "upper_mark_eV": -0.4}}, "shares_within_0.3_eV_of_the_valence_band_top_percent": {"N 2p": 77, "Ca 3d": 12, "La 5d": 4, "La 4f": 2, "the rest": 5}, "shares_within_0.3_eV_of_the_conduction_band_bottom_percent": {"La 5d": 25, "N 2p": 12, "Ca 3d": 9, "La 4f": 4, "the rest": 51}, "shares_of_the_highest_filled_state_percent": {"N 2p": 84, "Ca 3d": 6, "La 5d": 6, "La 4f": 1, "the rest": 3}, "shares_of_the_lowest_empty_state_percent": {"La 5d": 17, "N 2p": 15, "Ca 3d": 9, "La 4f": 2, "the rest": 57}}, "structure": {"cell": {"a": 11.854, "b": 3.583, "c": 9.079, "beta": 118.04}, "sites": [["Ca", "2a", 0, 0, 0], ["Ca", "4i", 0.2163, 0, 0.8376], ["La", "4i", 0.3997, 0, 0.6337], ["N", "4i", 0.1974, 0, 0.3037], ["N", "4i", 0.4057, 0, 0.1163]], "relaxed_in": "r²SCAN", "starting_structure": "a calculated one from the Alexandria database"}, "ground_state": {"method": "r²SCAN", "program": "our DFT code", "energy_above_hull_meV_per_atom": 78, "magnetic_order": "none"}, "notes_on_the_results": {"notes": ["The rest of the states lies in shells that aren't named, such as most elements' outer s, or in no orbital, as between the atoms. At the conduction-band bottom it is so large that the named shells are a poor description. Most metals' empty p shells aren't projected on, so their neighbours' counts and shares take in part of that weight.", "The remaining notes are on the crystal's structure and ground state.", "In r²SCAN, a gap as narrow as this crystal's is often half the real one, or less."]}, "run_times": {"this_property": ["Our DFT code, r²SCAN single point with density of states, 2 runs (9 atoms, 11×11×11 k-mesh, 17×17×17 k-mesh for the density of states): 81 to 89 s each on 16 vCPUs (AMD EPYC).", "Of these, the runs added for the analysis of the shells (methods run: r²SCAN) used 24 vCPU-minutes.", "Of these, the runs added for the analysis of the band edges (methods run: r²SCAN) used 22 vCPU-minutes.", "A calculation may also rest on runs that weren't added for it."]}}